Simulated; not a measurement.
{"formula": "CuCrO2", "space_group": "R-3m", "property": "relaxed structure and ground state", "method": {"name": "r²SCAN+U (U = 1 eV on Cr)", "program": "dft", "in_general": "The crystal is relaxed with density functional theory in a plane-wave PAW code, using r²SCAN+U, with spin. That is r²SCAN, a meta-GGA functional, with Dudarev's U of 1.4 eV on Ti, 1 eV on V, 1 eV on Cr, 1.7 eV on Mn, 2.5 eV on Fe, 2.3 eV on Co, 2.4 eV on Ni, 2.7 eV on Mo and 3 eV on W. DFT starts from a learned potential's guess (PET-MAD or PET-OMat) where that lies near the starting structure, and from the starting structure too where the guess goes far. A few collinear magnetic orders are tried wherever a moment survives, and the relaxation keeps the starting symmetry unless such an order, or an order of the orbitals, lowers it. All this is at 0 K, for perfectly ordered crystals, without zero-point energy, spin–orbit coupling or long-range dispersion forces. Each U acts on the metal's d orbitals, made orthogonal to its neighbours' orbitals. Shinagawa et al. fitted the values to oxides' enthalpies and cathodes' voltages (2026, arXiv:2611.35542), and we refitted V's and Fe's to measured enthalpies, since theirs act on other orbitals and are too strong on these. With a U the d electrons can settle in several states. So where a magnetic ion's electrons have a choice of orbitals, or a magnet has little or no gap, the DFT code searches for the lowest state within the cell. Where its orbitals have less symmetry than the crystal, the atoms are free to follow. Bonding puts some charge into orbitals that are formally empty, most often under 0.4 of an electron for each orbital and spin, but up to about 0.75 in those that point at the anions around trivalent or tetravalent Mn or Ni. So a d shell's printed occupations add up to more than its ion's count, by about 0.3 for a divalent ion in an oxide, 1 for a trivalent one, 2 for a tetravalent one, and 2 to 4.5 where it is formally empty.", "caveats": ["r²SCAN binds monovalent Cu in oxides too weakly against divalent Cu and the metal, by about 0.1 eV for each Cu atom in our test against measurement. So it makes Cu₂O unstable against CuO and Cu, though the real one is stable.", "The reference energies of O₂, F₂, Cl₂ and each metal with a U, and most values of U, were fitted to measured formation enthalpies, which may have included this crystal's."]}, "notes": ["r²SCAN binds monovalent Cu in oxides too weakly against divalent Cu and the metal, by about 0.1 eV for each Cu atom in our test against measurement. So it makes Cu₂O unstable against CuO and Cu, though the real one is stable."], "caution": "Some of these results are doubtful; see the notes after them.", "structure": {"cell": {"a": 2.972, "c": 17.095}, "sites": [["Cu", "3a", 0, 0, 0], ["Cr", "3b", 0, 0, 0.5], ["O", "6c", 0, 0, 0.1074]], "relaxed_in": "r²SCAN+U (U = 1 eV on Cr)", "starting_structure": "a measured one from the Crystallography Open Database", "before_relaxation": {"space_group": "R-3m", "cell": {"a": 2.973, "c": 17.1}, "sites": [["Cu", "3a", 0, 0, 0], ["Cr", "3b", 0, 0, 0.5], ["O", "6c", 0, 0, 0.1079]]}}, "values": {"volume_Å3_per_atom": 10.9, "density_g_per_cm3": 5.62, "formation_energy_eV_per_atom": -1.745, "band_gap_eV": 2.03, "least_direct_gap_eV": 2.25, "magnetic_order": "antiferromagnetic", "net_spin_moment_μB_per_formula_unit": 0.0, "largest_atomic_spin_moment_μB": 2.44}, "measured": ["Measured at an unlisted temperature: a = 2.973 Å and c = 17.100 Å (Zeitschrift für Kristallographie 211, 482, 1996; COD 8104066). The relaxed volume is 0.1% smaller. In the measured cell, the relaxed fractional coordinates put every atom within 0.01 Å of its measured place."], "notes_on_the_results": {"notes": ["Relaxed CuCrO₂: space group R-3m, 4 atoms in the primitive cell, 10.90 Å³ per atom, 5.62 g/cm³", "Neighbours: Cu has 2 O at 1.84 Å (180° apart). Cr has 6 O at 1.99 Å [CrO₆ octahedron, angles 84 to 96°]. O has 1 Cu at 1.84 Å and 3 Cr at 1.99 Å. The shortest Cu–Cu distance is 2.97 Å, Cr–Cr 2.97 Å and Cu–Cr 3.33 Å.", "Formation energy: −1.745 eV per atom, from fcc Cu (space group Fm-3m), Cr's fitted energy and O₂'s fitted energy.", "Magnetism: antiferromagnetic, with no net moment. Spins are opposed in 2/3 of the Cr–Cr pairs at 2.97 Å. The spins form alternating (012) layers, 2.5 Å apart. The moments within atomic spheres, whose radii are about 0.4 of each atom's shortest bond and so grow with it, are Cr ±2.44 μB.", "This is the lowest state found from ten collinear starts. On the structure relaxed from parallel spins, rougher runs with fewer k-points give the states these energies in meV per Cr, by the share of Cr–Cr pairs that are opposed: 2/3 at 2.99 Å, 1/3 at 5.18 Å and 1/3 at 5.92 Å, −1.3; none at 2.99 Å, none at 5.18 Å and all at 5.92 Å, −1.0; 1/3 at 2.99 Å, 2/3 at 5.18 Å and 1/6 at 5.92 Å, −1.0; 1/3 at 2.99 Å, 2/3 at 5.18 Å and 5/6 at 5.92 Å, −0.8; parallel, 0; this order (2/3 at 2.99 Å, 2/3 at 5.18 Å and 2/3 at 5.92 Å), +0.1. With each relaxed and with the full k-points, this state lies 4.5 meV per Cr below parallel spins. The order that is lowest in the list has no final run to set against this one, so the pattern of the opposed spins is in doubt. The list leaves out further states, from −0.8 up.", "This order strains the crystal by up to 0.7%, which is averaged out in the structure above.", "Occupations of the d shells' natural orbitals, out of 1 for each spin, with U = 1 eV on Cr: Cr, majority 0.98 × 3, 0.32, 0.31 and minority 0.24 × 2, 0.09 × 2, 0.08.", "Band gap (r²SCAN+U): 2.03 eV, indirect. The least direct gap is 2.25 eV. That is in the zone of the magnetic cell, which is twice as large as the crystal's primitive cell and folds its bands."], "on_the_method": {"caveats": ["The order that is lowest in the list has no final run to set against this one, so the pattern of the opposed spins is in doubt."]}}, "run_times": {"this_calculation": ["r²SCAN+U single point, 15 runs: from 3 s (4 atoms, 256 k-points, spin-polarised, light settings) to 26 s (4 atoms, 1,323 k-points, spin-polarised) on 4 vCPUs, summing to 2.5 min.", "r²SCAN+U single point, 2 runs (spin-polarised): 10 s (8 atoms, 800 k-points) and 16 s (16 atoms, 400 k-points) on 16 vCPUs (AMD EPYC).", "r²SCAN+U relaxation (4 atoms, 256 k-points, spin-polarised, 6 steps): 32 s on 4 vCPUs (Intel Xeon).", "r²SCAN+U relaxation, 2 runs (spin-polarised): 34 s (16 atoms, 60 k-points, 5 steps) and 37 s (8 atoms, 100 k-points, 8 steps) on 16 vCPUs.", "r²SCAN+U single point with band energies, 3 runs (8 atoms, 800 k-points, spin-polarised): from 13 s (bands at 11 k-points) to 17 s (bands at 42 k-points) on 16 vCPUs (AMD EPYC), summing to 44 s.", "Together these used 50 vCPU-minutes."]}}